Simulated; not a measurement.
{"molecule": "Hf(NMe2)2(OMe)", "what": "How bis(dimethylamido)(methoxo)hafnium ionises, takes up an electron and breaks into ions, in the gas", "formula": "C5H15HfN2O", "ligands": {"NMe2": "dimethylamido", "OMe": "methoxo"}, "about": "Each species is calculated as one molecule in vacuum, in its lowest form found. Molecules are chosen to fill series, and some have never been made.", "series": ["The ions of Hf(OMe)X2, in the gas", "The ions of Hf(NMe2)2X, in the gas", "The ions of Hf(NMe2)ₙ(OMe), in the gas", "The ions of Hf(NMe2)₃₋ₙ(OMe)ₙ, in the gas", "Ions by the loss of X from Hf(OMe)X2, in the gas", "Ions by the loss of NMe2 from Hf(NMe2)2X, in the gas", "Ions by the loss of NMe2 from Hf(NMe2)ₙ(OMe), in the gas", "Ions by the loss of OMe from Hf(OMe)X2, in the gas", "Ions by the loss of X from Hf(NMe2)2X, in the gas", "Ions by the loss of OMe from Hf(NMe2)ₙ(OMe), in the gas"], "method": {"program": "PySCF 2.15.1, with density fitting. Our own code converges most of its orbitals, by direct minimisation, moves the atoms, and does some of its sums in a faster order.", "structures": "Relaxed in ωB97X-D3(BJ) and def2-TZVP (def2-SVP on C and H past 12 atoms), with core potentials beyond Kr, and with diffuse s and p functions for an anion. Differences of its forces gave the harmonic vibrations. Hirshfeld's charges and spins rest on spherical, spin-restricted Hartree–Fock atoms in their ground configurations, with fractional fillings.", "search": "A neutral's shapes, conformers and spins were searched with the learned potential OrbMol-v2, and then with DFT. Each ion was relaxed in its likely spins, first in def2-SVP, from the neutral's structure, from forms that the potential proposed and, with up to 8 atoms, from stretched and bent ones. NMe2⁺ also started with a hydrogen moved on to the radical's N, O or S. An ion is given in the lowest form that any start reached, even if its bonds changed. Other isomers weren't searched for, and may lie lower.", "energies": "Differences of single points on those structures, with all electrons and scalar relativity (X2C), in x2c-TZVPPall with diffuse s, p and d functions (on H, x2c-TZVPall with a diffuse s). Each electronic state is the lowest found in ωB97X-D3(BJ), and the other methods start from it. Open shells are unrestricted, and so is a singlet where that was found to lower it. The main method is ωB97M-V, whose VV10 term is added after convergence, and B2GP-PLYP is a double hybrid. Each species has the spin that is lowest in ωB97M-V, unless all three other functionals put another lower. PBE0, and r²SCAN more so, tend to spread a hole or an extra electron too widely, which makes such ions too stable. An anion counts only if it holds its electron, in ωB97M-V and at its own structure, since the energy of one that doesn't depends on the basis.", "shared_terms": "Every method's value includes the same spin–orbit shift, from two-component X2C with Boettger's screening, in a split-valence basis, with 30% exact and 70% non-collinear Slater exchange, whose spin part is scaled where a transition metal's spin would otherwise change. In tests that scaling itself lowered a state by up to 0.14 eV (2% of an ionisation energy), and which states had it isn't recorded. The shift can also miss much of a degenerate level's lowering, which matters most in small radicals of heavy metals. Adiabatic values and thresholds are for 0 K, with the same unscaled zero-point energies. Vertical ones have none. An affinity is positive where the anion lies below the neutral.", "neutrals_whose_search_was_refined_in_PBE0-D3(BJ)_in_dft": ["Hf(NMe2)2(OMe)", "NMe2", "Hf(NMe2)2", "OCH3"]}, "checks_against_measurements": ["On 24 measured vertical ionisation energies of transition metals' compounds (d⁰ and d¹⁰ halides and oxides, metallocenes and two carbonyls), ωB97M-V is off by a mean of 0.22 eV (2.3%), which passes the limit of 5% that was set beforehand, as do its trends. It had no case like this one, so this counts as unchecked.", "On 23 measured adiabatic ionisation energies of transition metals' compounds (small oxides, carbonyls, Cp compounds and three monofluorides), ωB97M-V is off by a mean of 0.22 eV (2.9%), which passes the limit of 5% that was set beforehand, as do its trends. It had no case like this one, so this counts as unchecked.", "On 36 measured adiabatic electron affinities of transition metals' compounds (mostly oxides and carbonyls, with only two halides), ωB97M-V is off by a mean of 0.20 eV (9.8%), which passes the limit of 12% that was set beforehand, as do its trends. It had no case like this one, so this counts as unchecked.", "On 14 measured vertical detachment energies (two thirds of them of metal halides' closed-shell anions), ωB97M-V is off by a mean of 0.13 eV (2.7%), but that is too few to judge. It gave no value for 1 more. Its mean signed error is -2.0%, and its largest is 0.22 eV. Its differences between related molecules are 17% off, and 5 of the 5 that are clearly not zero have the right sign. The other methods' mean errors are PBE0-D3(BJ) 11.1% on 14, r²SCAN-D4 15.0% on 14, B2GP-PLYP-D3(BJ) 5.4% on 14, CCSD(T) 1.2% on 14.", "On 16 measured thresholds of dissociative ionisation (of halomethanes, three hydrides and three carbonyls), ωB97M-V is off by a mean of 0.25 eV (2.1%), which passes the limit of 3% that was set beforehand, as do its trends. It had no case like this one, so this counts as unchecked.", "Vertical affinities and the other thresholds have no check of their own."], "check_of_the_search": "120 of these molecules, of up to 25 atoms, were drawn at random and calculated again from other starts, with twice the search. Of 63 main-group ones, 59 kept their ionisation energies and adiabatic affinity within 0.05 eV (about 0.5% of an ionisation energy), and in 1 a value changed by over 0.2 eV or only one search found the ion. Of 57 with a transition metal, 54 kept their ionisation energies and adiabatic affinity within 0.05 eV (about 0.5% of an ionisation energy), and in none a value changed by over 0.2 eV or only one search found the ion.", "check_in_a_second_code": "Psi4 1.11 repeated ωB97M-V's single points for 56 small molecules drawn at random, from its own first guess and with no search for the electronic state. Of 99 adiabatic ionisation energies and affinities, 88 agree within 0.02 eV (about 0.2% of an ionisation energy, or 1% of an affinity), and 9 differ by over 0.1 eV. In 8 of those Psi4's total energies are the higher, as they would be if it stopped in a higher state. The median difference is 0.3 meV. ", "ionisation": {"vertical_ionisation_energy": {"eV": {"ωB97M-V": 5.69, "PBE0-D3(BJ)": 5.72, "r²SCAN-D4": 5.79, "B2GP-PLYP-D3(BJ)": 5.62}, "agreement": "They agree on its sign, and span 0.17 eV (3% of ωB97M-V's).", "of_which_eV": {"spin–orbit": 0.0}}, "adiabatic_ionisation_energy": {"eV": {"ωB97M-V": 5.45, "PBE0-D3(BJ)": 5.47, "r²SCAN-D4": 5.48, "B2GP-PLYP-D3(BJ)": 5.39}, "agreement": "They agree on its sign, and span 0.09 eV (2% of ωB97M-V's).", "of_which_eV": {"zero-point": 0.07, "spin–orbit": -0.04}}, "the_ion's_relaxation_from_the_neutral's_structure_in_ωB97M-V_eV": -0.27, "the_orbital_that_is_emptied_in_ωB97M-V": {"percent_on": {"Hf 5d": 58, "Hf 6s": 36}, "rms_radius_Å": 1.8, "without_that_electron_it_is_a": "singlet"}}, "attachment": {"vertical_electron_affinity": {"eV": {"ωB97M-V": 0.09, "PBE0-D3(BJ)": 0.08, "r²SCAN-D4": 0.06, "B2GP-PLYP-D3(BJ)": 0.2}, "agreement": "They agree on its sign, and span 0.14 eV (156% of ωB97M-V's).", "of_which_eV": {"spin–orbit": 0.0}}, "adiabatic_electron_affinity": {"eV": {"ωB97M-V": 0.2, "PBE0-D3(BJ)": 0.13, "r²SCAN-D4": 0.08, "B2GP-PLYP-D3(BJ)": 0.24}, "agreement": "They agree on its sign, and span 0.16 eV (80% of ωB97M-V's).", "of_which_eV": {"zero-point": 0.06, "spin–orbit": -0.01}}, "anion's_vertical_detachment_energy": {"eV": {"ωB97M-V": 0.34, "PBE0-D3(BJ)": 0.28, "r²SCAN-D4": 0.24, "B2GP-PLYP-D3(BJ)": 0.39}, "agreement": "They agree on its sign, and span 0.15 eV (44% of ωB97M-V's).", "of_which_eV": {"spin–orbit": 0.0}}, "the_ion's_relaxation_from_the_neutral's_structure_in_ωB97M-V_eV": -0.05, "the_extra_electron's_orbital_in_the_relaxed_anion_in_ωB97M-V": {"percent_on": {"Hf 5d": 43, "Hf 6s": 42, "beyond the free atoms' filled and partly filled shells": 8}, "rms_radius_Å": 2.5, "without_that_electron_it_is_a": "doublet"}}, "breaking": {"a_threshold_is": "The least energy that an electron has to bring, for two parts at rest in their lowest forms. An ion can appear later than that, since no barrier or rate of breaking is calculated, and attachment happens only at the molecule's resonances, which aren't calculated either. A negative threshold means that the step gives out energy. To break a bond into neutrals or an ion pair, an electron usually has to excite the molecule first, which can take several eV more than the energy given. Only the breaks that are listed were calculated, and another, such as one within a ligand or the loss of H2 or HX, may need less.", "breaks": [{"parts": [{"species": "Hf(NMe2)(OMe)", "name": "(dimethylamido)(methoxo)hafnium", "spins": {"Hf(NMe2)(OMe)": "singlet", "Hf(NMe2)(OMe)⁺": "doublet", "Hf(NMe2)(OMe)⁻": "doublet"}, "in_ωB97M-V_eV": {"adiabatic ionisation energy": 6.02, "adiabatic electron affinity": 0.03}}, {"species": "NMe2", "name": "dimethylaminyl radical", "spins": {"NMe2": "doublet", "NMe2⁺": "singlet", "NMe2⁻": "singlet"}, "in_ωB97M-V_eV": {"adiabatic ionisation energy, to NMe2⁺ (rearranged)": 5.76, "adiabatic electron affinity": 0.47}, "notes": ["NMe2⁺ has 1 stretched or broken C–H bond (1.97 Å) and 1 new N–H contact at a bonding distance (1.02 Å).", "In the search's def2-SVP, the lowest form with the neutral's bonds is a triplet 3.2 eV higher, which may not be a minimum."]}], "thresholds": [{"bond dissociation energy at 0 K": "Hf(NMe2)2(OMe) → Hf(NMe2)(OMe) + NMe2", "eV": {"ωB97M-V": 3.63, "PBE0-D3(BJ)": 3.76, "r²SCAN-D4": 3.98, "B2GP-PLYP-D3(BJ)": 3.75}, "agreement": "They agree on its sign, and span 0.35 eV (10% of ωB97M-V's).", "of_which_eV": {"zero-point": -0.09, "spin–orbit": 0.03}}, {"dissociative ionisation": "e⁻ + Hf(NMe2)2(OMe) → Hf(NMe2)(OMe)⁺ + NMe2 + 2 e⁻", "eV": {"ωB97M-V": 9.65, "PBE0-D3(BJ)": 9.49, "r²SCAN-D4": 9.47, "B2GP-PLYP-D3(BJ)": 9.6}, "agreement": "They agree on its sign, and span 0.18 eV (2% of ωB97M-V's).", "of_which_eV": {"zero-point": -0.05, "spin–orbit": 0.0}, "dissociation_energy_of_Hf(NMe2)2(OMe)⁺_into_these_in_ωB97M-V_eV": 4.2}, {"dissociative ionisation": "e⁻ + Hf(NMe2)2(OMe) → Hf(NMe2)(OMe) + NMe2⁺ (rearranged) + 2 e⁻", "eV": {"ωB97M-V": 9.38, "PBE0-D3(BJ)": 9.65, "r²SCAN-D4": 9.97, "B2GP-PLYP-D3(BJ)": 9.49}, "agreement": "They agree on its sign, and span 0.59 eV (6% of ωB97M-V's).", "of_which_eV": {"zero-point": 0.06, "spin–orbit": 0.03}, "dissociation_energy_of_Hf(NMe2)2(OMe)⁺_into_these_in_ωB97M-V_eV": 3.94}, {"dissociative attachment": "e⁻ + Hf(NMe2)2(OMe) → Hf(NMe2)(OMe)⁻ + NMe2", "eV": {"ωB97M-V": 3.6, "PBE0-D3(BJ)": 3.57, "r²SCAN-D4": 3.6, "B2GP-PLYP-D3(BJ)": 3.73}, "agreement": "They agree on its sign, and span 0.16 eV (4% of ωB97M-V's).", "of_which_eV": {"zero-point": -0.16, "spin–orbit": -0.05}, "dissociation_energy_of_Hf(NMe2)2(OMe)⁻_into_these_in_ωB97M-V_eV": 3.8}, {"dissociative attachment": "e⁻ + Hf(NMe2)2(OMe) → Hf(NMe2)(OMe) + NMe2⁻", "eV": {"ωB97M-V": 3.16, "PBE0-D3(BJ)": 3.36, "r²SCAN-D4": 3.58, "B2GP-PLYP-D3(BJ)": 3.29}, "agreement": "They agree on its sign, and span 0.42 eV (13% of ωB97M-V's).", "of_which_eV": {"zero-point": -0.17, "spin–orbit": 0.03}, "dissociation_energy_of_Hf(NMe2)2(OMe)⁻_into_these_in_ωB97M-V_eV": 3.36}, {"ion pair": "e⁻ + Hf(NMe2)2(OMe) → Hf(NMe2)(OMe)⁺ + NMe2⁻ + e⁻", "eV": {"ωB97M-V": 9.18, "PBE0-D3(BJ)": 9.09, "r²SCAN-D4": 9.07, "B2GP-PLYP-D3(BJ)": 9.14}, "agreement": "They agree on its sign, and span 0.11 eV (1% of ωB97M-V's).", "of_which_eV": {"zero-point": -0.13, "spin–orbit": 0.0}}]}, {"parts": [{"species": "Hf(NMe2)2", "name": "bis(dimethylamido)hafnium", "spins": {"Hf(NMe2)2": "singlet", "Hf(NMe2)2⁺": "doublet", "Hf(NMe2)2⁻": "doublet"}, "in_ωB97M-V_eV": {"adiabatic ionisation energy": 5.87, "adiabatic electron affinity": -0.09}}, {"species": "OCH3", "name": "methoxy radical", "spins": {"OCH3": "doublet", "OCH3⁺": "singlet", "OCH3⁻": "singlet"}, "in_ωB97M-V_eV": {"adiabatic ionisation energy, to OCH3⁺ (rearranged)": 7.17, "adiabatic electron affinity": 1.46}, "notes": ["OCH3⁺ has 1 stretched or broken C–H bond (1.89 Å) and 1 new O–H contact at a bonding distance (0.98 Å).", "In the search's def2-SVP, the lowest form with the neutral's bonds is a triplet 3.5 eV higher, which may not be a minimum."]}], "thresholds": [{"bond dissociation energy at 0 K": "Hf(NMe2)2(OMe) → Hf(NMe2)2 + OCH3", "eV": {"ωB97M-V": 4.83, "PBE0-D3(BJ)": 4.9, "r²SCAN-D4": 5.14, "B2GP-PLYP-D3(BJ)": 5.0}, "agreement": "They agree on its sign, and span 0.31 eV (6% of ωB97M-V's).", "of_which_eV": {"zero-point": -0.12, "spin–orbit": 0.02}}, {"dissociative ionisation": "e⁻ + Hf(NMe2)2(OMe) → Hf(NMe2)2⁺ + OCH3 + 2 e⁻", "eV": {"ωB97M-V": 10.7, "PBE0-D3(BJ)": 10.51, "r²SCAN-D4": 10.58, "B2GP-PLYP-D3(BJ)": 10.72}, "agreement": "They agree on its sign, and span 0.21 eV (2% of ωB97M-V's).", "of_which_eV": {"zero-point": -0.1, "spin–orbit": 0.01}, "dissociation_energy_of_Hf(NMe2)2(OMe)⁺_into_these_in_ωB97M-V_eV": 5.26}, {"dissociative ionisation": "e⁻ + Hf(NMe2)2(OMe) → Hf(NMe2)2 + OCH3⁺ (rearranged) + 2 e⁻", "eV": {"ωB97M-V": 12.0, "PBE0-D3(BJ)": 12.27, "r²SCAN-D4": 12.58, "B2GP-PLYP-D3(BJ)": 12.17}, "agreement": "They agree on its sign, and span 0.58 eV (5% of ωB97M-V's).", "of_which_eV": {"zero-point": -0.01, "spin–orbit": 0.02}, "dissociation_energy_of_Hf(NMe2)2(OMe)⁺_into_these_in_ωB97M-V_eV": 6.56}, {"dissociative attachment": "e⁻ + Hf(NMe2)2(OMe) → Hf(NMe2)2⁻ + OCH3", "eV": {"ωB97M-V": 4.92, "PBE0-D3(BJ)": 4.81, "r²SCAN-D4": 4.9, "B2GP-PLYP-D3(BJ)": 5.06}, "agreement": "They agree on its sign, and span 0.25 eV (5% of ωB97M-V's).", "of_which_eV": {"zero-point": -0.18, "spin–orbit": -0.03}, "dissociation_energy_of_Hf(NMe2)2(OMe)⁻_into_these_in_ωB97M-V_eV": 5.12}, {"dissociative attachment": "e⁻ + Hf(NMe2)2(OMe) → Hf(NMe2)2 + OCH3⁻", "eV": {"ωB97M-V": 3.37, "PBE0-D3(BJ)": 3.53, "r²SCAN-D4": 3.75, "B2GP-PLYP-D3(BJ)": 3.5}, "agreement": "They agree on its sign, and span 0.38 eV (11% of ωB97M-V's).", "of_which_eV": {"zero-point": -0.15, "spin–orbit": 0.02}, "dissociation_energy_of_Hf(NMe2)2(OMe)⁻_into_these_in_ωB97M-V_eV": 3.57}, {"ion pair": "e⁻ + Hf(NMe2)2(OMe) → Hf(NMe2)2⁺ + OCH3⁻ + e⁻", "eV": {"ωB97M-V": 9.24, "PBE0-D3(BJ)": 9.14, "r²SCAN-D4": 9.2, "B2GP-PLYP-D3(BJ)": 9.22}, "agreement": "They agree on its sign, and span 0.10 eV (1% of ωB97M-V's).", "of_which_eV": {"zero-point": -0.13, "spin–orbit": 0.01}}]}], "notes": ["In ωB97M-V the lowest dissociative ionisation here is e⁻ + Hf(NMe2)2(OMe) → Hf(NMe2)(OMe) + NMe2⁺ (rearranged) + 2 e⁻, at 9.38 eV. Another is lower in PBE0-D3(BJ) and r²SCAN-D4.", "Of the thresholds given, the lowest whose ion keeps its own bonds is e⁻ + Hf(NMe2)2(OMe) → Hf(NMe2)(OMe)⁺ + NMe2 + 2 e⁻, at 9.65 eV.", "In ωB97M-V the lowest dissociative attachment here is e⁻ + Hf(NMe2)2(OMe) → Hf(NMe2)(OMe) + NMe2⁻, at 3.16 eV. It's the lowest in the other methods too."]}, "structures": [{"species": "Hf(NMe2)2(OMe)", "spin": "doublet", "⟨S²⟩_in_ωB97M-V": 0.75, "in_ωB97X-D3(BJ)": {"parts": [{"part": "Hf", "count": 1, "Hirshfeld_charge_e": 0.56, "Hirshfeld_spin": 0.93}, {"part": "NMe2", "count": 2, "distances_Å": {"Hf–N": 2.043}, "Hirshfeld_charge_e": -0.17, "Hirshfeld_spin": 0.03}, {"part": "OMe", "count": 1, "distances_Å": {"Hf–O": 1.935}, "Hirshfeld_charge_e": -0.23, "Hirshfeld_spin": 0.02}], "angles_degrees": {"N–Hf–N": [123], "N–Hf–O": [117, 121]}, "zero_point_energy_eV": 5.567, "atoms_Å": "Hf 0.000 0.000 0.000; C -0.583 2.857 0.530; N 0.417 1.998 -0.085; C 1.519 2.753 -0.640; H -1.026 3.564 -0.198; H -0.163 3.451 1.365; H -1.413 2.255 0.945; H 2.262 2.082 -1.099; H 2.042 3.348 0.134; H 1.180 3.458 -1.426; C 0.939 -2.831 -0.756; N 1.236 -1.411 -0.796; C 2.492 -1.124 -1.458; H -0.022 -3.010 -0.245; H 1.719 -3.399 -0.211; H 0.863 -3.263 -1.773; H 2.493 -1.470 -2.510; H 2.689 -0.039 -1.470; H 3.348 -1.607 -0.947; C -2.852 -0.761 1.484; O -1.626 -0.642 0.830; H -3.596 -1.250 0.830; H -3.252 0.228 1.775; H -2.748 -1.371 2.399"}}, {"species": "Hf(NMe2)2(OMe)⁺", "spin": "singlet", "spins_relaxed": ["singlet", "triplet"], "starts_relaxed": {"by the learned potential": 58, "by DFT": 4}, "in_ωB97X-D3(BJ)": {"parts": [{"part": "Hf", "count": 1, "Hirshfeld_charge_e": 1.03}, {"part": "NMe2", "count": 1, "distances_Å": {"Hf–N": 1.968}, "Hirshfeld_charge_e": 0.05}, {"part": "NMe2", "count": 1, "distances_Å": {"Hf–N": 1.988}, "Hirshfeld_charge_e": 0.01}, {"part": "OMe", "count": 1, "distances_Å": {"Hf–O": 1.883}, "Hirshfeld_charge_e": -0.1}], "angles_degrees": {"N–Hf–N": [113], "N–Hf–O": [111, 114]}, "zero_point_energy_eV": 5.637, "atoms_Å": "Hf 0.000 0.000 0.000; C -2.718 1.640 0.291; N -1.898 0.438 0.283; C -2.640 -0.807 0.480; H -3.471 1.606 -0.515; H -2.086 2.527 0.141; H -3.248 1.746 1.253; H -3.362 -0.997 -0.332; H -3.177 -0.807 1.443; H -1.946 -1.678 0.500; C 1.659 -1.453 -1.816; N 0.263 -1.420 -1.366; C -0.594 -2.311 -2.136; H 2.093 -2.460 -1.693; H 2.284 -0.753 -1.226; H 1.751 -1.157 -2.875; H -1.637 -2.236 -1.799; H -0.268 -3.359 -2.027; H -0.562 -2.052 -3.208; C 1.861 2.557 -0.858; O 1.000 1.560 -0.333; H 2.609 2.101 -1.525; H 1.268 3.291 -1.425; H 2.373 3.069 -0.030"}}, {"species": "Hf(NMe2)2(OMe)⁻", "spin": "singlet", "spins_relaxed": ["singlet", "triplet"], "starts_relaxed": {"by the learned potential": 58, "by DFT": 5}, "in_ωB97X-D3(BJ)": {"parts": [{"part": "Hf", "count": 1, "Hirshfeld_charge_e": 0.17}, {"part": "NMe2", "count": 1, "distances_Å": {"Hf–N": 2.089}, "Hirshfeld_charge_e": -0.42}, {"part": "NMe2", "count": 1, "distances_Å": {"Hf–N": 2.078}, "Hirshfeld_charge_e": -0.37}, {"part": "OMe", "count": 1, "distances_Å": {"Hf–O": 1.957}, "Hirshfeld_charge_e": -0.38}], "angles_degrees": {"N–Hf–N": [108], "N–Hf–O": [115, 137]}, "zero_point_energy_eV": 5.504, "atoms_Å": "Hf 0.000 0.000 0.000; C -2.544 -0.900 1.326; N -2.026 0.154 0.485; C -3.013 1.159 0.199; H -2.940 -0.522 2.293; H -1.745 -1.624 1.575; H -3.368 -1.465 0.832; H -3.400 1.648 1.123; H -3.895 0.744 -0.339; H -2.583 1.946 -0.442; C -0.644 -2.908 -0.951; N 0.375 -1.967 -0.556; C 1.702 -2.523 -0.644; H -0.483 -3.294 -1.982; H -1.637 -2.429 -0.938; H -0.684 -3.795 -0.278; H 2.452 -1.778 -0.332; H 1.957 -2.843 -1.681; H 1.833 -3.413 0.011; C 2.343 2.308 -0.432; O 1.506 1.224 -0.253; H 2.650 2.746 0.539; H 3.267 2.017 -0.973; H 1.855 3.110 -1.022"}}], "run_times": ["ωB97X-D3(BJ) relaxations of a neutral species, with its vibrations, and its single points in four functionals and with spin–orbit coupling, and its ions at that structure, its Hartree–Fock orbitals and its dipole in small fields, in PySCF (24 atoms): 1,495 s on 16 vCPUs (AMD EPYC).", "search over the ions' shapes, conformers and spins, with the learned potential OrbMol-v2, 5 runs (5 to 24 atoms): 34 to 264 s each on 4 vCPUs (AMD EPYC).", "ωB97X-D3(BJ) relaxations of a cation, with its vibrations, and its single points in four functionals and with spin–orbit coupling, in PySCF (24 atoms): 1,484 s on 16 vCPUs (AMD EPYC).", "ωB97X-D3(BJ) relaxations of an anion, with its vibrations, and its single points in four functionals and with spin–orbit coupling, in PySCF (24 atoms): 3,148 s on 16 vCPUs (Intel Xeon).", "search over shapes, conformers and spins, with the learned potential OrbMol-v2 (15 atoms): 80 s on 4 vCPUs (AMD EPYC).", "ωB97X-D3(BJ) relaxations of a neutral species, with its vibrations, and its single points in four functionals and with spin–orbit coupling, and its ions at that structure, its Hartree–Fock orbitals and its dipole in small fields, in PySCF, 2 runs (15 to 19 atoms): 653 to 1,070 s each on 8 vCPUs (AMD EPYC, Intel Xeon).", "ωB97X-D3(BJ) relaxations of a cation, with its vibrations, and its single points in four functionals and with spin–orbit coupling, in PySCF, 2 runs (15 to 19 atoms): 574 to 1,799 s each on 8 vCPUs (AMD EPYC).", "ωB97X-D3(BJ) relaxations of an anion, with its vibrations, and its single points in four functionals and with spin–orbit coupling, in PySCF, 2 runs (15 to 19 atoms): 916 to 2,357 s each on 8 vCPUs (AMD EPYC, Intel Xeon).", "ωB97X-D3(BJ) relaxations of a neutral species, with its vibrations, and its single points in four functionals and with spin–orbit coupling, and its ions at that structure, its Hartree–Fock orbitals and its dipole in small fields, in PySCF, 2 runs (5 to 9 atoms): 64 to 333 s each on 4 vCPUs (AMD EPYC).", "ωB97X-D3(BJ) relaxations of a cation, with its vibrations, and its single points in four functionals and with spin–orbit coupling, in PySCF, 2 runs (5 to 9 atoms): 71 to 185 s each on 4 vCPUs (AMD EPYC, Intel Xeon).", "ωB97X-D3(BJ) relaxations of an anion, with its vibrations, and its single points in four functionals and with spin–orbit coupling, in PySCF, 2 runs (5 to 9 atoms): 70 to 236 s each on 4 vCPUs (AMD EPYC)."]}